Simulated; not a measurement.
{"formula": "YMn2O5", "space_group": "Pbam", "property": "phonon spectrum", "method": {"name": "harmonic phonons by finite displacements in r²SCAN+U", "program": "The DFT code for the forces and phonopy 4.13 for the interpolation, with our own scripts for the force constants and sums", "known_error": "In our tests of r²SCAN on magnetic insulators, mostly with a U, the highest optical frequency at Γ, without any longitudinal shift, was typically 1% from the measured one and at worst 35% (17 crystals), and the entropy, which lacks the spins' part, up to 22% too low (4)."}, "notes": ["The force constants are from frozen waves at 8 distinct wavevectors, on a superlattice that is at least 11 Å across.", "Its magnetic state has less symmetry than its space group, as has any distortion that comes with it, which can split modes, and where it makes two kinds of one named point, the softer is listed.", "The LO–TO splitting is from Born charges and ε∞ found by perturbation theory with PBEsol+U, on the crystal as relaxed in PBEsol+U, with a U of 3.9 eV on Mn, so the longitudinal modes and the highest frequency are less sure than the rest.", "The optical frequencies at Γ are without the shift of the longitudinal modes.", "The sums over the modes are given whether or not the crystal survives to each temperature, and leave out anharmonicity, thermal expansion and the spins' part.", "An instability between the calculated wavevectors could be missed, as could a weak one to a uniform strain.", "The Debye temperature is that of a Debye spectrum with the same mean frequency, and can lie far from the usual one, which rests on the sound waves.", "The dispersion's lines are in the reciprocal axes of the conventional cell, and run from Γ up to the wave that doubles the primitive cell. A point with * is interpolated, which is least sure for the lowest branches, and can make a real mode imaginary. At ζ = 0 the longitudinal modes have their shift for that direction. Only the lowest and the highest modes are listed, and … stands for the rest.", "Wavevectors q are in the reciprocal axes of the conventional cell.", "The remaining notes are on the crystal's structure and ground state.", "In our tests on oxides, the gap in r²SCAN with a U missed measured ones by 0.5 eV on average, and was about as often too wide as too narrow.", "r²SCAN+U can choose the wrong magnetic order, or give one to a crystal that really has none."], "structure": {"cell": {"a": 7.266, "b": 8.49, "c": 5.686}, "sites": [["Y", "4g", 0.1379, 0.3288, 0], ["Mn", "4e", 0, 0, 0.2548], ["Mn", "4h", 0.0873, 0.6507, 0.5], ["O", "4f", 0, 0.5, 0.2713], ["O", "4g", 0.1624, 0.056, 0], ["O", "4h", 0.1512, 0.0675, 0.5], ["O", "8i", 0.1053, 0.794, 0.2428]], "relaxed_in": "r²SCAN+U (U = 1.7 eV on Mn)", "starting_structure": "a calculated one from the Materials Project"}, "values": {"has_imaginary_modes": false, "highest_frequency_cm-1": 724, "optical_frequencies_at_gamma_cm-1": [110, 126, 137, 137, 141, 145, 153, 169, 172, 181, 184, 187, 189, 194, 201, 209, 219, 221, 226, 229, 233, 235, 245, 249, 255, 257, 260, 260, 280, 286, 298, 303, 305, 308, 310, 326, 330, 333, 339, 350, 354, 354, 360, 369, 384, 397, 422, 437, 440, 441, 447, 449, 458, 458, 459, 464, 468, 470, 477, 487, 490, 493, 494, 501, 503, 509, 520, 522, 530, 532, 541, 546, 547, 558, 563, 565, 568, 573, 584, 592, 603, 613, 628, 631, 636, 640, 642, 642, 673, 690, 691, 708, 716], "highest_longitudinal_frequency_at_gamma_cm-1": 722, "frequencies_at_zone_boundary_cm-1": {"q = (0, 1/2, 0)": [72, 72, 83, 83, 132, 134, 146, 148, 152, 153, 157, 158, 169, 170, 179, 180, 203, 203, 220, 221, 224, 224, 231, 233, 238, 238, 255, 259, 265, 265, 265, 268, 290, 290, 291, 291, 313, 313, 330, 330, 340, 341, 343, 343, 357, 358, 381, 383, 414, 416, 436, 437, 442, 442, 444, 444, 466, 467, 470, 471, 473, 474, 486, 488, 502, 502, 507, 512, 528, 528, 534, 534, 545, 547, 554, 556, 556, 557, 564, 566, 576, 577, 613, 615, 622, 623, 632, 634, 644, 645, 671, 677, 701, 703, 721, 722], "q = (1/2, 0, 0)": [83, 83, 86, 86, 124, 124, 145, 145, 150, 150, 161, 161, 178, 178, 194, 194, 196, 196, 213, 213, 220, 220, 228, 228, 237, 237, 246, 246, 268, 268, 272, 272, 291, 291, 303, 303, 315, 315, 336, 336, 339, 339, 352, 352, 361, 361, 382, 382, 423, 423, 439, 439, 446, 446, 452, 452, 462, 462, 465, 465, 473, 473, 483, 483, 496, 496, 501, 501, 525, 525, 526, 526, 535, 535, 541, 541, 561, 561, 573, 573, 585, 585, 599, 599, 624, 624, 640, 640, 642, 642, 666, 666, 688, 688, 719, 719], "q = (1/2, 1/2, 0)": [98, 98, 109, 109, 115, 115, 118, 118, 170, 170, 171, 171, 175, 175, 193, 193, 200, 200, 212, 212, 212, 212, 219, 219, 243, 243, 257, 257, 264, 264, 266, 266, 294, 294, 297, 297, 309, 309, 333, 333, 337, 337, 340, 340, 365, 365, 390, 390, 412, 412, 437, 437, 442, 442, 444, 444, 464, 464, 470, 470, 480, 480, 489, 489, 501, 501, 502, 502, 524, 524, 531, 531, 550, 550, 553, 553, 562, 562, 571, 571, 589, 589, 598, 598, 616, 616, 636, 636, 645, 645, 662, 662, 692, 692, 722, 722], "q = (0, 0, 1/2)": [105, 122, 128, 128, 135, 142, 147, 150, 153, 153, 157, 167, 172, 187, 192, 199, 201, 206, 213, 219, 220, 221, 228, 233, 234, 237, 252, 259, 264, 265, 276, 295, 298, 299, 301, 308, 312, 319, 320, 321, 326, 342, 348, 349, 351, 356, 377, 383, 387, 398, 411, 428, 451, 455, 457, 460, 465, 470, 472, 473, 479, 483, 486, 489, 502, 508, 515, 522, 524, 525, 527, 528, 530, 536, 545, 549, 572, 574, 590, 592, 598, 601, 602, 607, 618, 621, 626, 629, 645, 656, 671, 671, 679, 691, 706, 722], "q = (0, 1/2, 1/2)": [119, 120, 133, 134, 142, 143, 149, 149, 156, 156, 160, 161, 168, 171, 178, 178, 199, 201, 209, 209, 218, 219, 243, 244, 253, 253, 254, 256, 263, 265, 295, 296, 296, 297, 307, 307, 315, 316, 325, 326, 327, 328, 337, 338, 358, 359, 371, 374, 388, 389, 423, 425, 455, 456, 458, 460, 466, 467, 481, 481, 481, 484, 489, 489, 495, 496, 518, 519, 529, 530, 531, 532, 535, 536, 553, 553, 564, 565, 585, 590, 594, 595, 603, 603, 605, 608, 643, 643, 648, 658, 666, 667, 698, 698, 699, 707], "q = (1/2, 0, 1/2)": [120, 120, 123, 123, 136, 136, 137, 137, 144, 144, 152, 152, 195, 195, 202, 202, 213, 213, 216, 216, 219, 219, 228, 228, 241, 241, 250, 250, 266, 266, 285, 285, 299, 299, 304, 304, 305, 305, 330, 330, 331, 331, 350, 350, 367, 367, 369, 369, 389, 389, 419, 419, 454, 454, 459, 459, 466, 466, 473, 473, 481, 481, 493, 493, 500, 500, 503, 503, 525, 525, 534, 534, 543, 543, 547, 547, 564, 564, 580, 580, 601, 601, 613, 613, 617, 617, 635, 635, 651, 651, 668, 668, 692, 692, 696, 696], "q = (1/2, 1/2, 1/2)": [121, 121, 126, 126, 132, 132, 143, 143, 161, 161, 163, 163, 171, 171, 173, 173, 209, 209, 214, 214, 216, 216, 249, 249, 251, 251, 254, 254, 264, 264, 290, 290, 307, 307, 307, 307, 309, 309, 317, 317, 342, 342, 343, 343, 351, 351, 365, 365, 391, 391, 421, 421, 456, 456, 462, 462, 466, 466, 478, 478, 489, 489, 490, 490, 491, 491, 504, 504, 530, 530, 532, 532, 535, 535, 554, 554, 573, 573, 590, 590, 595, 595, 600, 600, 611, 611, 649, 649, 656, 656, 666, 666, 687, 687, 695, 695]}, "dispersion_cm-1": {"(ζ, 0, 0)": {"ζ = 0": [0, 0, 0, 110, 126, 137, 137, 141, 145, 153, 169, 179, 181, 184, 187, 194, 197, "…", 673, 690, 693, 708, 722], "ζ = 1/4*": [44, 45, 70, 113, 119, 119, 140, 142, 152, 155, 167, 172, 178, 187, 189, "…", 671, 688, 691, 713, 721], "ζ = 1/2": [83, 83, 86, 86, 124, 124, 145, 145, 150, 150, 161, 161, 178, 178, 194, 194, 196, 196, 213, 213, 220, 220, 228, 228, 237, 237, 246, 246, 268, 268, "…", 640, 640, 642, 642, 666, 666, 688, 688, 719, 719]}, "(0, ζ, 0)": {"ζ = 0": [0, 0, 0, 110, 125, 137, 137, 141, 145, 153, 169, 172, 181, 184, 187, 189, 201, "…", 690, 691, 698, 709, 716], "ζ = 1/4*": [38, 43, 79, 100, 118, 126, 141, 142, 147, 155, 164, 167, 175, 181, 186, "…", 680, 699, 701, 713, 721], "ζ = 1/2": [72, 72, 83, 83, 132, 134, 146, 148, 152, 153, 157, 158, 169, 170, 179, "…", 677, 701, 703, 721, 722]}, "(0, 0, ζ)": {"ζ = 0": [0, 0, 0, 110, 125, 137, 137, 141, 145, 153, 172, 175, 181, 184, 187, 189, 194, "…", 690, 691, 698, 708, 716], "ζ = 1/4*": [59, 64, 118, 119, 130, 137, 141, 146, 147, 168, 173, 175, 178, 184, 187, "…", 682, 683, 699, 708, 713], "ζ = 1/2": [105, 122, 128, 129, 135, 142, 147, 150, 153, 153, 157, 167, 172, 187, 192, 199, "…", 671, 679, 691, 706, 722]}}, "density_of_states": {"bin_width_cm-1": 40, "percent_of_modes": [0, 1, 3, 6, 8, 8, 7, 7, 7, 4, 3, 10, 7, 8, 7, 6, 5, 4, 0]}, "mean_frequency_cm-1": 392, "mean_frequency_by_element_cm-1": {"Y": 184, "Mn": 323, "O": 462}, "debye_temperature_of_the_mean_frequency_K": 753, "widest_gap_cm-1": 0, "zero_point_energy_meV_per_atom": 73.0, "vibrational_free_energy_meV_per_atom": {"50 K": 73, "100 K": 72, "200 K": 66, "298 K": 53, "600 K": -22, "1000 K": -176}, "vibrational_entropy_J_per_K_mol_atoms": {"50 K": 0.5, "100 K": 2.9, "200 K": 9.5, "298 K": 16.0, "600 K": 30.6, "1000 K": 42.7}, "isochoric_heat_capacity_J_per_K_mol_atoms": {"50 K": 1.5, "100 K": 5.9, "200 K": 13.8, "298 K": 18.3, "600 K": 22.9, "1000 K": 24.2}, "isochoric_specific_heat_at_298_K_J_per_g_K": 0.525, "mean_on_site_force_constant_N_per_m": {"Y": 206, "Mn": 411, "O": 223}, "rms_displacement_along_one_axis_at_298_K_Å": {"Y": 0.061, "Mn": 0.056, "O": 0.071}, "rms_displacement_along_one_axis_at_0_K_Å": {"Y": 0.034, "Mn": 0.035, "O": 0.052}, "rms_displacement_by_axis_at_298_K_Å": {"Y": {"a": 0.064, "b": 0.057, "c": 0.062}, "Mn": {"a": 0.062, "b": 0.055, "c": 0.051}, "O": {"a": 0.077, "b": 0.071, "c": 0.065}}}, "ground_state": {"method": "r²SCAN+U", "program": "dft", "energy_above_hull_meV_per_atom": 0, "magnetic_order": "antiferromagnetic"}, "notes_on_the_results": {"notes": ["The zone's boundary is listed only where a wave doubles the cell. The softest mode there has 37% of its kinetic energy on Mn, 35% on Y and 29% on O, and moves the atoms mostly along a.", "The spectrum has no gap wider than 6 cm⁻¹.", "The forces are those of its calculated antiferromagnetic order at 0 K."]}, "run_times": {"this_property": ["r²SCAN+U single point, 238 runs (spin-polarised): from 72 s (64 atoms, 48 k-points) to 7.7 min (128 atoms, 24 k-points) on 16 vCPUs (AMD EPYC), summing to 13 h.", "PBEsol+U single point, 2 runs (64 atoms, 12 k-points, spin-polarised): 56 to 90 s each on 4 vCPUs (AMD EPYC).", "PBEsol+U single point (64 atoms, 64 k-points, spin-polarised): 52 s on 16 vCPUs (AMD EPYC).", "PBEsol+U search for the lowest filling of the orbitals (64 atoms, 6 k-points, spin-polarised, light settings): 97 s on 4 vCPUs (AMD EPYC).", "PBEsol+U relaxation (64 atoms, 12 k-points, spin-polarised, 6 steps): 61 s on 16 vCPUs (AMD EPYC).", "PBEsol+U single point with band energies, 2 runs (64 atoms, 64 k-points, spin-polarised): 1.9 min (bands at 23 k-points) and 2.6 min (bands at 33 k-points) on 16 vCPUs (AMD EPYC).", "PBEsol+U DFPT permittivity and Born charges with their ground state (64 atoms, 24 k-points, 96-point k-mesh for the field's response in a reduced basis, spin-polarised): 27 min on 32 vCPUs (AMD EPYC).", "phonopy, phonon spectrum and thermal properties from given force constants (32 atoms): 8 s on 4 vCPUs (AMD EPYC).", "phonopy, phonon density of states from given force constants (32 atoms): 3 s on 4 vCPUs (AMD EPYC).", "phonopy, phonon dispersion from given force constants (32 atoms): 2 s on 4 vCPUs (AMD EPYC).", "Together these used 232 vCPU-hours."]}}